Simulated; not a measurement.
{"series": "Hyperfine couplings: single H atoms in oxygen vacancies in amorphous In–Ga–Zn oxide (In:Ga:Zn = 1:3:6)", "what_changes": "the site", "about": "These values are gathered from the members' own records, and the series may have further members that aren't given here. A pair of members is compared in the methods that have both. The methods disagree on it if two put it in opposite orders, each by more than any stated margin, and it's otherwise too close to tell if one is within that margin. Signs are counted likewise. A percentage is null where the mean size is within the margin. Agreement between methods doesn't show that they're right.", "quantities": [{"quantity": "the standard deviation of the whole ESR pattern at charge 0 (with one electron trapped on metals), in mT", "methods_and_checks": ["Plane-wave PAW DFT in VASP 6.6.1, with the potentials In_d, Ga_d_GW, Zn, O and H, at 450 eV, in a periodic amorphous cell of about 72 metal atoms, made self-consistent at the one k-point (¼, ¼, ¼). Each run begins with a rough one in PBEsol, which in a charged cell gives a BRMIX warning, as it starts from neutral atoms. Every run is a single point at a structure that r²SCAN relaxed in our DFT code, in a cell that a learned potential had quenched. A defect's structure is a minimum from a search about one site. It needn't be the lowest there, nor its charge the stable one. The cell has one defect for about 100 O, and a uniform background cancels any charge. Its O are matched to the perfect film's by the least movement, which also names any vacant site, and a distance from the defect is from the nearest of that site and its H. r²SCAN and LAK are meta-GGAs, and HSE06 is a screened hybrid. A hyperfine coupling, as ESR or ENDOR sees it, is between the cell's one unpaired electron and a nucleus, with the atoms at rest, scalar relativity and no spin–orbit coupling. It has an isotropic (Fermi contact) part and a dipolar one, and its principal values include both. The core's polarisation is included for O, and left out for the metals. The nuclear g-factors are 5.586 for ¹H, −0.758 for ¹⁷O, 1.231 for ¹¹⁵In, 1.344 for ⁶⁹Ga and 0.350 for ⁶⁷Zn, from PySCF's table. An atom's spin is that within its own sphere, so the atoms' spins add up to less than one, and H's small sphere holds only about 37% of a neutral H atom's. The spread is the share of the atoms over which the spin lies, by the participation ratio of their spins' sizes. The pattern's standard deviation is that in field of all the ESR lines together, resolved splittings included, from the couplings of all the cell's In, Ga and H, taken as those isotopes, over all directions, at a g of 2 and in a much greater field. It isn't one line's width, and where one nucleus gives most of it, ESR may see separate lines. In, Ga and Zn count as bonded to O within 2.65, 2.35 and 2.5 Å, and to H within 2.45, 2.2 and 2.25, and H to O within 1.3. Such a form is almost never the stable one, and many sites have none. Of about 2,100, 99% lay over the mean of the two neighbouring charges in HSE06, and a neutral H atom by 1.7 to 3.2 eV. In eight small radicals in r²SCAN, each element's largest principal values were on average within 3% of those of PySCF with all electrons. In another, whose spin lies in a p orbital of O, r²SCAN's isotropic part there was 50% too large, and HSE06's 4%. At a Zn with spin in its d shell, the core's term that is left out can exceed the isotropic coupling. In six defects' cells in r²SCAN, four k-points moved the largest isotropic coupling by at most 3%, though in three the gap closed, so a larger cell, which wasn't tried, might not hold the electron so. LAK's and HSE06's values are at r²SCAN's structure, and would differ at their own. No second code has repeated a film. Against the largest principal values at ten nuclei, of interstitial Zn in ZnSe, H in CaF₂, muonium in MgO and the radicals ZnH, GaO and InO, HSE06's median miss was 5%, with eight within 30%, which passes our bars of 15% and three quarters. r²SCAN's was 5%, and LAK's 6%. But the only Ga and In among them, in GaO and InO, were 46 and 68% too small in HSE06, 30 and 44% in r²SCAN, and 10 and 12% in LAK. We found no measured coupling of a vacancy, or in a film."], "members": [{"member": "cell 1, site 138", "r²SCAN": 54.0, "HSE06": 58.5}, {"member": "cell 1, site 139", "note": "Its form is shallow in r²SCAN, and may ionise in a larger cell.", "r²SCAN": 151.5, "LAK": 159.3, "HSE06": 158.1}, {"member": "cell 1, site 88", "note": "Its form is shallow in r²SCAN, and may ionise in a larger cell.", "r²SCAN": 41.1, "HSE06": 45.4}, {"member": "cell 2, site 127", "note": "Its form lies over another that a wider search found at its site."}, {"member": "cell 2, site 146"}, {"member": "cell 2, site 80", "note": "Its form is shallow in r²SCAN, and may ionise in a larger cell.", "r²SCAN": 601.1, "LAK": 626.1, "HSE06": 642.7}, {"member": "cell 3, site 112", "r²SCAN": 5.8, "LAK": 4.5, "HSE06": 4.3}, {"member": "cell 3, site 120", "note": "Its form is shallow in r²SCAN, and may ionise in a larger cell."}, {"member": "cell 3, site 127", "note": "Its form is shallow in r²SCAN, and may ionise in a larger cell. Its form lies over another that a wider search found at its site.", "r²SCAN": 21.2, "LAK": 15.2, "HSE06": 22.1}, {"member": "cell 4, site 108", "note": "Its form lies over another that a wider search found at its site."}, {"note": "Its form is shallow in r²SCAN, and may ionise in a larger cell.", "r²SCAN": 93.4, "LAK": 96.8, "HSE06": 99.9}, {"member": "cell 4, site 70", "r²SCAN": 76.4, "LAK": 73.7, "HSE06": 77.2}, {"member": "cell 4, site 91", "note": "Its form lies over another that a wider search found at its site."}, {"member": "cell 4, site 91, from a later search", "note": "Its form is shallow in r²SCAN, and may ionise in a larger cell.", "r²SCAN": 425.0, "LAK": 437.1, "HSE06": 484.4}, {"member": "cell 5, site 100", "note": "Its form lies over another that a wider search found at its site.", "r²SCAN": 63.1, "HSE06": 67.5}, {"member": "cell 5, site 100, from a later search", "r²SCAN": 88.7, "LAK": 93.8, "HSE06": 93.1}, {"member": "cell 5, site 106"}, {"member": "cell 5, site 132", "note": "Its form is shallow in r²SCAN, and may ionise in a larger cell.", "r²SCAN": 20.2, "LAK": 18.8, "HSE06": 22.1}, {"member": "cell 6, site 124", "note": "Its form lies over another that a wider search found at its site."}, {"member": "cell 6, site 73"}, {"member": "cell 6, site 96", "note": "Its form is shallow in r²SCAN, and may ionise in a larger cell.", "r²SCAN": 465.9, "LAK": 511.4, "HSE06": 564.2}, {"member": "cell 7, site 102", "note": "Its form is shallow in r²SCAN, and may ionise in a larger cell.", "r²SCAN": 11.8, "LAK": 11.3, "HSE06": 11.4}, {"member": "cell 7, site 73", "note": "Its form is shallow in r²SCAN, and may ionise in a larger cell.", "r²SCAN": 3.5, "LAK": 2.8, "HSE06": 2.7}, {"member": "cell 7, site 91", "note": "Its form is shallow in r²SCAN, and may ionise in a larger cell. Its form lies over another that a wider search found at its site.", "r²SCAN": 670.9, "LAK": 697.8, "HSE06": 719.4}, {"member": "cell 8, site 103", "r²SCAN": 27.4, "LAK": 26.7, "HSE06": 29.1}, {"member": "cell 8, site 78", "note": "Its form is shallow in r²SCAN, and may ionise in a larger cell. Its form lies over another that a wider search found at its site.", "r²SCAN": 66.3, "LAK": 67.8, "HSE06": 70.2}]}, {"quantity": "⁶⁹Ga's isotropic coupling at the metal with the most spin at charge 0 (with one electron trapped on metals), in MHz", "methods_and_checks": ["Plane-wave PAW DFT in VASP 6.6.1, with the potentials In_d, Ga_d_GW, Zn, O and H, at 450 eV, in a periodic amorphous cell of about 72 metal atoms, made self-consistent at the one k-point (¼, ¼, ¼). Each run begins with a rough one in PBEsol, which in a charged cell gives a BRMIX warning, as it starts from neutral atoms. Every run is a single point at a structure that r²SCAN relaxed in our DFT code, in a cell that a learned potential had quenched. A defect's structure is a minimum from a search about one site. It needn't be the lowest there, nor its charge the stable one. The cell has one defect for about 100 O, and a uniform background cancels any charge. Its O are matched to the perfect film's by the least movement, which also names any vacant site, and a distance from the defect is from the nearest of that site and its H. r²SCAN and LAK are meta-GGAs, and HSE06 is a screened hybrid. A hyperfine coupling, as ESR or ENDOR sees it, is between the cell's one unpaired electron and a nucleus, with the atoms at rest, scalar relativity and no spin–orbit coupling. It has an isotropic (Fermi contact) part and a dipolar one, and its principal values include both. The core's polarisation is included for O, and left out for the metals. The nuclear g-factors are 5.586 for ¹H, −0.758 for ¹⁷O, 1.231 for ¹¹⁵In, 1.344 for ⁶⁹Ga and 0.350 for ⁶⁷Zn, from PySCF's table. An atom's spin is that within its own sphere, so the atoms' spins add up to less than one, and H's small sphere holds only about 37% of a neutral H atom's. The spread is the share of the atoms over which the spin lies, by the participation ratio of their spins' sizes. The pattern's standard deviation is that in field of all the ESR lines together, resolved splittings included, from the couplings of all the cell's In, Ga and H, taken as those isotopes, over all directions, at a g of 2 and in a much greater field. It isn't one line's width, and where one nucleus gives most of it, ESR may see separate lines. In, Ga and Zn count as bonded to O within 2.65, 2.35 and 2.5 Å, and to H within 2.45, 2.2 and 2.25, and H to O within 1.3. Such a form is almost never the stable one, and many sites have none. Of about 2,100, 99% lay over the mean of the two neighbouring charges in HSE06, and a neutral H atom by 1.7 to 3.2 eV. In eight small radicals in r²SCAN, each element's largest principal values were on average within 3% of those of PySCF with all electrons. In another, whose spin lies in a p orbital of O, r²SCAN's isotropic part there was 50% too large, and HSE06's 4%. At a Zn with spin in its d shell, the core's term that is left out can exceed the isotropic coupling. In six defects' cells in r²SCAN, four k-points moved the largest isotropic coupling by at most 3%, though in three the gap closed, so a larger cell, which wasn't tried, might not hold the electron so. LAK's and HSE06's values are at r²SCAN's structure, and would differ at their own. No second code has repeated a film. Against the largest principal values at ten nuclei, of interstitial Zn in ZnSe, H in CaF₂, muonium in MgO and the radicals ZnH, GaO and InO, HSE06's median miss was 5%, with eight within 30%, which passes our bars of 15% and three quarters. r²SCAN's was 5%, and LAK's 6%. But the only Ga and In among them, in GaO and InO, were 46 and 68% too small in HSE06, 30 and 44% in r²SCAN, and 10 and 12% in LAK. We found no measured coupling of a vacancy, or in a film."], "members": [{"member": "cell 1, site 138, Ga 15 (3 O)", "r²SCAN": 1317.0, "LAK": 1373.0, "HSE06": 1436.0}, {"member": "cell 1, site 139, Ga 9 (3 O)", "note": "Its form is shallow in r²SCAN, and may ionise in a larger cell.", "r²SCAN": 3758.0, "LAK": 3956.0, "HSE06": 3925.0}, {"member": "cell 1, site 88, Ga 26 (3 O and 1 H)", "note": "Its form is shallow in r²SCAN, and may ionise in a larger cell.", "r²SCAN": 1021.0, "LAK": 1073.0, "HSE06": 1130.0}, {"note": "Its form lies over another that a wider search found at its site."}, {"note": "Its form lies over another that a wider search found at its site.", "r²SCAN": 1029.0, "LAK": 1059.0, "HSE06": 1046.0}, {"note": "Its form is shallow in r²SCAN, and may ionise in a larger cell.", "r²SCAN": 2093.0, "LAK": 2273.0, "HSE06": 2323.0}, {"member": "cell 4, site 70, Ga 15 (3 O and 1 H)", "r²SCAN": 1480.0, "LAK": 1520.0, "HSE06": 1448.0}, {"member": "cell 4, site 91, Ga 26 (3 O)", "note": "Its form lies over another that a wider search found at its site.", "r²SCAN": 2588.0, "LAK": 2738.0, "HSE06": 2693.0}, {"member": "cell 5, site 100, Ga 21 (3 O)", "note": "Its form lies over another that a wider search found at its site.", "r²SCAN": 1009.0, "LAK": 1037.0, "HSE06": 1046.0}, {"member": "cell 5, site 100, from a later search, Ga 10 (3 O)", "r²SCAN": 2194.0, "LAK": 2326.0, "HSE06": 2300.0}, {"r²SCAN": 2127.0, "LAK": 2277.0, "HSE06": 2244.0}, {"member": "cell 6, site 73, Ga 16 (3 O)", "r²SCAN": 2170.0, "LAK": 2299.0, "HSE06": 2291.0}, {"r²SCAN": 1458.0, "LAK": 1511.0, "HSE06": 1530.0}, {"member": "cell 8, site 78, Ga 20 (3 O)", "note": "Its form is shallow in r²SCAN, and may ionise in a larger cell. Its form lies over another that a wider search found at its site.", "r²SCAN": 1307.0, "LAK": 1350.0, "HSE06": 1377.0}]}, {"quantity": "¹H's isotropic coupling at an H that isn't a hydroxyl's at charge 0 (with one electron trapped on metals), in MHz", "methods_and_checks": ["Plane-wave PAW DFT in VASP 6.6.1, with the potentials In_d, Ga_d_GW, Zn, O and H, at 450 eV, in a periodic amorphous cell of about 72 metal atoms, made self-consistent at the one k-point (¼, ¼, ¼). Each run begins with a rough one in PBEsol, which in a charged cell gives a BRMIX warning, as it starts from neutral atoms. Every run is a single point at a structure that r²SCAN relaxed in our DFT code, in a cell that a learned potential had quenched. A defect's structure is a minimum from a search about one site. It needn't be the lowest there, nor its charge the stable one. The cell has one defect for about 100 O, and a uniform background cancels any charge. Its O are matched to the perfect film's by the least movement, which also names any vacant site, and a distance from the defect is from the nearest of that site and its H. r²SCAN and LAK are meta-GGAs, and HSE06 is a screened hybrid. A hyperfine coupling, as ESR or ENDOR sees it, is between the cell's one unpaired electron and a nucleus, with the atoms at rest, scalar relativity and no spin–orbit coupling. It has an isotropic (Fermi contact) part and a dipolar one, and its principal values include both. The core's polarisation is included for O, and left out for the metals. The nuclear g-factors are 5.586 for ¹H, −0.758 for ¹⁷O, 1.231 for ¹¹⁵In, 1.344 for ⁶⁹Ga and 0.350 for ⁶⁷Zn, from PySCF's table. An atom's spin is that within its own sphere, so the atoms' spins add up to less than one, and H's small sphere holds only about 37% of a neutral H atom's. The spread is the share of the atoms over which the spin lies, by the participation ratio of their spins' sizes. The pattern's standard deviation is that in field of all the ESR lines together, resolved splittings included, from the couplings of all the cell's In, Ga and H, taken as those isotopes, over all directions, at a g of 2 and in a much greater field. It isn't one line's width, and where one nucleus gives most of it, ESR may see separate lines. In, Ga and Zn count as bonded to O within 2.65, 2.35 and 2.5 Å, and to H within 2.45, 2.2 and 2.25, and H to O within 1.3. Such a form is almost never the stable one, and many sites have none. Of about 2,100, 99% lay over the mean of the two neighbouring charges in HSE06, and a neutral H atom by 1.7 to 3.2 eV. In eight small radicals in r²SCAN, each element's largest principal values were on average within 3% of those of PySCF with all electrons. In another, whose spin lies in a p orbital of O, r²SCAN's isotropic part there was 50% too large, and HSE06's 4%. At a Zn with spin in its d shell, the core's term that is left out can exceed the isotropic coupling. In six defects' cells in r²SCAN, four k-points moved the largest isotropic coupling by at most 3%, though in three the gap closed, so a larger cell, which wasn't tried, might not hold the electron so. LAK's and HSE06's values are at r²SCAN's structure, and would differ at their own. No second code has repeated a film. Against the largest principal values at ten nuclei, of interstitial Zn in ZnSe, H in CaF₂, muonium in MgO and the radicals ZnH, GaO and InO, HSE06's median miss was 5%, with eight within 30%, which passes our bars of 15% and three quarters. r²SCAN's was 5%, and LAK's 6%. But the only Ga and In among them, in GaO and InO, were 46 and 68% too small in HSE06, 30 and 44% in r²SCAN, and 10 and 12% in LAK. We found no measured coupling of a vacancy, or in a film."], "members": [{"r²SCAN": 53.0, "LAK": 50.0, "HSE06": 47.0}, {"note": "Its form is shallow in r²SCAN, and may ionise in a larger cell.", "r²SCAN": 30.0, "LAK": 34.0}, {"note": "Its form is shallow in r²SCAN, and may ionise in a larger cell.", "r²SCAN": 164.0, "HSE06": 155.0}, {"note": "Its form lies over another that a wider search found at its site.", "r²SCAN": 5.0, "LAK": 4.0, "HSE06": 4.0}, {"r²SCAN": 216.0, "LAK": 203.0, "HSE06": 204.0}, {"note": "Its form is shallow in r²SCAN, and may ionise in a larger cell.", "r²SCAN": 14.0, "HSE06": 10.0}, {"r²SCAN": 18.0, "LAK": 14.0, "HSE06": 13.0}, {"note": "Its form is shallow in r²SCAN, and may ionise in a larger cell."}, {"note": "Its form is shallow in r²SCAN, and may ionise in a larger cell. Its form lies over another that a wider search found at its site.", "r²SCAN": 10.0, "LAK": 8.0, "HSE06": 7.0}, {"note": "Its form lies over another that a wider search found at its site.", "r²SCAN": 231.0, "LAK": 220.0, "HSE06": 217.0}, {"note": "Its form is shallow in r²SCAN, and may ionise in a larger cell.", "r²SCAN": 14.0, "LAK": 11.0, "HSE06": 10.0}, {"LAK": 23.0, "HSE06": 23.0}, {"note": "Its form lies over another that a wider search found at its site.", "r²SCAN": 17.0, "HSE06": 13.0}, {"note": "Its form is shallow in r²SCAN, and may ionise in a larger cell.", "r²SCAN": 23.0, "LAK": 21.0, "HSE06": 18.0}, {"note": "Its form lies over another that a wider search found at its site.", "r²SCAN": 9.0, "LAK": 7.0, "HSE06": 7.0}, {"r²SCAN": 17.0, "LAK": 14.0, "HSE06": 13.0}, {"r²SCAN": 3.0, "LAK": 2.0, "HSE06": 2.0}, {"note": "Its form is shallow in r²SCAN, and may ionise in a larger cell.", "r²SCAN": 115.0, "LAK": 98.0, "HSE06": 101.0}, {"note": "Its form lies over another that a wider search found at its site.", "r²SCAN": 40.0, "LAK": 37.0, "HSE06": 33.0}, {"r²SCAN": 5.0, "LAK": 4.0, "HSE06": 3.0}, {"note": "Its form is shallow in r²SCAN, and may ionise in a larger cell.", "r²SCAN": 69.0}, {"note": "Its form is shallow in r²SCAN, and may ionise in a larger cell.", "LAK": 54.0}, {"r²SCAN": 161.0, "LAK": 151.0, "HSE06": 148.0}, {"note": "Its form is shallow in r²SCAN, and may ionise in a larger cell.", "r²SCAN": 110.0, "LAK": 107.0, "HSE06": 99.0}, {"note": "Its form is shallow in r²SCAN, and may ionise in a larger cell. Its form lies over another that a wider search found at its site.", "r²SCAN": 16.0, "LAK": 17.0, "HSE06": 12.0}, {"r²SCAN": 4.0, "LAK": 3.0, "HSE06": 3.0}, {"note": "Its form is shallow in r²SCAN, and may ionise in a larger cell. Its form lies over another that a wider search found at its site.", "r²SCAN": 87.0, "LAK": 74.0, "HSE06": 80.0}]}, {"quantity": "¹¹⁵In's isotropic coupling at the metal with the most spin at charge 0 (with one electron trapped on metals), in MHz", "methods_and_checks": ["Plane-wave PAW DFT in VASP 6.6.1, with the potentials In_d, Ga_d_GW, Zn, O and H, at 450 eV, in a periodic amorphous cell of about 72 metal atoms, made self-consistent at the one k-point (¼, ¼, ¼). Each run begins with a rough one in PBEsol, which in a charged cell gives a BRMIX warning, as it starts from neutral atoms. Every run is a single point at a structure that r²SCAN relaxed in our DFT code, in a cell that a learned potential had quenched. A defect's structure is a minimum from a search about one site. It needn't be the lowest there, nor its charge the stable one. The cell has one defect for about 100 O, and a uniform background cancels any charge. Its O are matched to the perfect film's by the least movement, which also names any vacant site, and a distance from the defect is from the nearest of that site and its H. r²SCAN and LAK are meta-GGAs, and HSE06 is a screened hybrid. A hyperfine coupling, as ESR or ENDOR sees it, is between the cell's one unpaired electron and a nucleus, with the atoms at rest, scalar relativity and no spin–orbit coupling. It has an isotropic (Fermi contact) part and a dipolar one, and its principal values include both. The core's polarisation is included for O, and left out for the metals. The nuclear g-factors are 5.586 for ¹H, −0.758 for ¹⁷O, 1.231 for ¹¹⁵In, 1.344 for ⁶⁹Ga and 0.350 for ⁶⁷Zn, from PySCF's table. An atom's spin is that within its own sphere, so the atoms' spins add up to less than one, and H's small sphere holds only about 37% of a neutral H atom's. The spread is the share of the atoms over which the spin lies, by the participation ratio of their spins' sizes. The pattern's standard deviation is that in field of all the ESR lines together, resolved splittings included, from the couplings of all the cell's In, Ga and H, taken as those isotopes, over all directions, at a g of 2 and in a much greater field. It isn't one line's width, and where one nucleus gives most of it, ESR may see separate lines. In, Ga and Zn count as bonded to O within 2.65, 2.35 and 2.5 Å, and to H within 2.45, 2.2 and 2.25, and H to O within 1.3. Such a form is almost never the stable one, and many sites have none. Of about 2,100, 99% lay over the mean of the two neighbouring charges in HSE06, and a neutral H atom by 1.7 to 3.2 eV. In eight small radicals in r²SCAN, each element's largest principal values were on average within 3% of those of PySCF with all electrons. In another, whose spin lies in a p orbital of O, r²SCAN's isotropic part there was 50% too large, and HSE06's 4%. At a Zn with spin in its d shell, the core's term that is left out can exceed the isotropic coupling. In six defects' cells in r²SCAN, four k-points moved the largest isotropic coupling by at most 3%, though in three the gap closed, so a larger cell, which wasn't tried, might not hold the electron so. LAK's and HSE06's values are at r²SCAN's structure, and would differ at their own. No second code has repeated a film. Against the largest principal values at ten nuclei, of interstitial Zn in ZnSe, H in CaF₂, muonium in MgO and the radicals ZnH, GaO and InO, HSE06's median miss was 5%, with eight within 30%, which passes our bars of 15% and three quarters. r²SCAN's was 5%, and LAK's 6%. But the only Ga and In among them, in GaO and InO, were 46 and 68% too small in HSE06, 30 and 44% in r²SCAN, and 10 and 12% in LAK. We found no measured coupling of a vacancy, or in a film."], "members": [{"member": "cell 2, site 80, In 2 (4 O)", "note": "Its form is shallow in r²SCAN, and may ionise in a larger cell.", "r²SCAN": 5857.0, "LAK": 6101.0, "HSE06": 6263.0}, {"member": "cell 4, site 91, from a later search, In 1 (5 O)", "note": "Its form is shallow in r²SCAN, and may ionise in a larger cell.", "r²SCAN": 4137.0, "LAK": 4256.0, "HSE06": 4718.0}, {"member": "cell 6, site 96, In 6 (4 O)", "note": "Its form is shallow in r²SCAN, and may ionise in a larger cell.", "r²SCAN": 4517.0, "LAK": 4969.0, "HSE06": 5480.0}, {"member": "cell 7, site 91, In 0 (3 O)", "note": "Its form is shallow in r²SCAN, and may ionise in a larger cell. Its form lies over another that a wider search found at its site.", "r²SCAN": 6538.0, "LAK": 6799.0, "HSE06": 7011.0}], "agreement": {"margin": 10.0, "all methods": {"on_each_member's_sign": {"agree": 4, "disagree": 0}, "on_each_pair's_order": {"agree": 6, "disagree": 0}}, "LAK against r²SCAN": {"on_each_member's_sign": {"agree": 4, "disagree": 0}, "on_each_pair's_order": {"agree": 6, "disagree": 0}, "mean_difference": 269.0, "mean_absolute_difference_as_percent_of_the_mean_size": 5.1, "mean_absolute_difference_in_changes_between_members_as_percent_of_their_mean_size": 11.9}, "HSE06 against r²SCAN": {"on_each_member's_sign": {"agree": 4, "disagree": 0}, "on_each_pair's_order": {"agree": 6, "disagree": 0}, "mean_difference": 606.0, "mean_absolute_difference_as_percent_of_the_mean_size": 11.5, "mean_absolute_difference_in_changes_between_members_as_percent_of_their_mean_size": 20.8}}}, {"quantity": "⁶⁷Zn's isotropic coupling at the metal with the most spin at charge 0 (with one electron trapped on metals), in MHz", "methods_and_checks": ["Plane-wave PAW DFT in VASP 6.6.1, with the potentials In_d, Ga_d_GW, Zn, O and H, at 450 eV, in a periodic amorphous cell of about 72 metal atoms, made self-consistent at the one k-point (¼, ¼, ¼). Each run begins with a rough one in PBEsol, which in a charged cell gives a BRMIX warning, as it starts from neutral atoms. Every run is a single point at a structure that r²SCAN relaxed in our DFT code, in a cell that a learned potential had quenched. A defect's structure is a minimum from a search about one site. It needn't be the lowest there, nor its charge the stable one. The cell has one defect for about 100 O, and a uniform background cancels any charge. Its O are matched to the perfect film's by the least movement, which also names any vacant site, and a distance from the defect is from the nearest of that site and its H. r²SCAN and LAK are meta-GGAs, and HSE06 is a screened hybrid. A hyperfine coupling, as ESR or ENDOR sees it, is between the cell's one unpaired electron and a nucleus, with the atoms at rest, scalar relativity and no spin–orbit coupling. It has an isotropic (Fermi contact) part and a dipolar one, and its principal values include both. The core's polarisation is included for O, and left out for the metals. The nuclear g-factors are 5.586 for ¹H, −0.758 for ¹⁷O, 1.231 for ¹¹⁵In, 1.344 for ⁶⁹Ga and 0.350 for ⁶⁷Zn, from PySCF's table. An atom's spin is that within its own sphere, so the atoms' spins add up to less than one, and H's small sphere holds only about 37% of a neutral H atom's. The spread is the share of the atoms over which the spin lies, by the participation ratio of their spins' sizes. The pattern's standard deviation is that in field of all the ESR lines together, resolved splittings included, from the couplings of all the cell's In, Ga and H, taken as those isotopes, over all directions, at a g of 2 and in a much greater field. It isn't one line's width, and where one nucleus gives most of it, ESR may see separate lines. In, Ga and Zn count as bonded to O within 2.65, 2.35 and 2.5 Å, and to H within 2.45, 2.2 and 2.25, and H to O within 1.3. Such a form is almost never the stable one, and many sites have none. Of about 2,100, 99% lay over the mean of the two neighbouring charges in HSE06, and a neutral H atom by 1.7 to 3.2 eV. In eight small radicals in r²SCAN, each element's largest principal values were on average within 3% of those of PySCF with all electrons. In another, whose spin lies in a p orbital of O, r²SCAN's isotropic part there was 50% too large, and HSE06's 4%. At a Zn with spin in its d shell, the core's term that is left out can exceed the isotropic coupling. In six defects' cells in r²SCAN, four k-points moved the largest isotropic coupling by at most 3%, though in three the gap closed, so a larger cell, which wasn't tried, might not hold the electron so. LAK's and HSE06's values are at r²SCAN's structure, and would differ at their own. No second code has repeated a film. Against the largest principal values at ten nuclei, of interstitial Zn in ZnSe, H in CaF₂, muonium in MgO and the radicals ZnH, GaO and InO, HSE06's median miss was 5%, with eight within 30%, which passes our bars of 15% and three quarters. r²SCAN's was 5%, and LAK's 6%. But the only Ga and In among them, in GaO and InO, were 46 and 68% too small in HSE06, 30 and 44% in r²SCAN, and 10 and 12% in LAK. We found no measured coupling of a vacancy, or in a film."], "members": [{"member": "cell 3, site 112, Zn 31 (2 O)", "r²SCAN": 451.0, "LAK": 456.0, "HSE06": 474.0}, {"note": "Its form is shallow in r²SCAN, and may ionise in a larger cell."}, {"note": "Its form is shallow in r²SCAN, and may ionise in a larger cell. Its form lies over another that a wider search found at its site.", "r²SCAN": 324.0, "LAK": 334.0, "HSE06": 330.0}, {"member": "cell 5, site 132, Zn 48 (3 O)", "note": "Its form is shallow in r²SCAN, and may ionise in a larger cell.", "r²SCAN": 362.0, "LAK": 374.0, "HSE06": 369.0}, {"note": "Its form lies over another that a wider search found at its site.", "r²SCAN": 305.0, "LAK": 306.0, "HSE06": 300.0}, {"note": "Its form is shallow in r²SCAN, and may ionise in a larger cell.", "r²SCAN": 263.0, "LAK": 269.0, "HSE06": 270.0}, {"member": "cell 7, site 73, Zn 38 (3 O)", "note": "Its form is shallow in r²SCAN, and may ionise in a larger cell.", "r²SCAN": 418.0, "LAK": 417.0, "HSE06": 430.0}, {"member": "cell 8, site 103, Zn 67 (3 O)", "r²SCAN": 307.0, "LAK": 310.0, "HSE06": 314.0}]}]}